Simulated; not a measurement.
{"formula": "RbNa2BO3", "space_group": "Pmmn", "property": "point defect", "of": {"defect": "Pr on Na's site"}, "method": {"name": "DD-RSH-CAM supercell at one k-point, with the atoms held where r²SCAN left them after a search in PBEsol, and corrected for its size, with the 4f electrons of Pr held in the core, as many as Pr³⁺ has, with a higher spin's energy counted from its closed shell's by a second code", "program": "VASP 6.6.1, with our DFT code for the band gap and the permittivities, our DFT code for the energy of a higher spin against its closed shell, and pydefect 0.10.1 for the correction", "known_error": "This sort of defect wasn't checked systematically, but donors' levels deeper than 0.1 eV were 0.4 eV from measured ones on average, and anion vacancies' 0.2 eV; any level at which the 4f shell of Pr gains or loses an electron is missing, and so is any charge that needs one. None of those checks against measurement had a state whose energy was counted from its closed shell's by a second code, as one is here."}, "notes": ["Charges from +2 to 0 were calculated, in a supercell of 56 atoms whose images lie 10.0 Å apart. There, at one mean-value k-point, away from Γ, VASP relaxed eleven defect structures with PBEsol, and then, with r²SCAN, the best at each charge that the defect held. A relaxation stops, often at its first step in the second functional, once it is predicted to gain under 4 meV more in the first or 8 meV in the second, and that gain is counted. One that runs out of steps may have up to 50 meV left. The size correction (after Kumagai and Oba) uses a static permittivity of 6.0 to 7.1 by axis.", "In our tests on nine oxides of Zn, Cd or main-group metals, DD-RSH-CAM's gap was always wider than the measured one, by 0.7 eV on average. So this gap may be too wide, and levels may lie nearer one edge or both than is given.", "The remaining notes are on the crystal's structure and ground state.", "The gap in r²SCAN is typically 20 to 30% too narrow, by our tests."], "caution": "Some of these results are doubtful; see the notes after them.", "values": {"host_band_gap_eV": 7.61, "stable_charges": [2, 1, 0], "further_charges_may_be_stable": true, "transition_levels": [{"charges": "+2/+1", "above_valence_band_eV": 5.57, "below_conduction_band_eV": 2.04}, {"charges": "+1/0", "above_valence_band_eV": 6.69, "below_conduction_band_eV": 0.92}]}, "structure": {"origin_choice": 2, "cell": {"a": 5.668, "b": 6.084, "c": 5.526}, "sites": [["Rb", "2a", 0.25, 0.25, 0.1104], ["Na", "4e", 0.25, 0.5187, 0.6343], ["B", "2b", 0.25, 0.75, 0.2133], ["O", "2b", 0.25, 0.75, 0.9639], ["O", "4f", 0.5398, 0.25, 0.655]], "relaxed_in": "r²SCAN", "starting_structure": "a measured one from the Crystallography Open Database"}, "ground_state": {"method": "r²SCAN", "program": "our DFT code", "energy_above_hull_meV_per_atom": 0, "magnetic_order": "none"}, "notes_on_the_results": {"notes": ["VASP then ran DD-RSH-CAM on three of the defect's structures and on the perfect cell, with the atoms held. Those are the states that were stable in r²SCAN or might become so, and the hybrid hasn't tested any other charge. The valence-band top is the perfect cell's highest level, moved by r²SCAN's step from its k-point to the true top, and the gap of 7.6 eV is DD-RSH-CAM's by our DFT code. DD-RSH-CAM's share of exact exchange falls from 100% at short range to 40% at long range, which is the inverse of the crystal's electronic permittivity, and is half way between at 0.4 Å.", "As the Fermi level rises through the gap, the defect's charge goes from +2 to +1, then 0. (+2/+1) lies 5.57 eV above the valence-band top and 2.04 eV below the conduction-band bottom. (+1/0) lies 6.69 eV above the valence-band top and 0.92 eV below the conduction-band bottom. No negative state was found to be stable in the gap.", "At a charge of +2, it has 5 O at 2.25 to 2.40 Å and 1 B at 2.80 Å, where Na had 5 O at 2.30 to 2.44 Å and 1 B at 2.72 Å. At a charge of +1, with one unpaired electron and 71% of the atoms' spin on one Pr, it has 5 O at 2.25 to 2.47 Å and 1 B at 2.86 Å, where Na had 5 O at 2.30 to 2.44 Å and 1 B at 2.72 Å. At a charge of 0, with two unpaired electrons and 49% of the atoms' spin on one Pr, it has 5 O at 2.44 to 2.71 Å and 1 B at 2.85 Å, where Na had 5 O at 2.30 to 2.44 Å and 1 B at 2.72 Å.", "Where a closed shell's last filled and first empty orbitals lay close in energy and were at least partly localised, our DFT code relaxed it in r²SCAN both without spin and as a triplet. For the charge of 0, where they lay 0.77 eV apart, the triplet was then relaxed in VASP too, and there it lies 0.19 eV lower than the closed shell, and so takes its place. Our DFT code then ran DD-RSH-CAM on both spins, each held at its own structure in r²SCAN. The higher spin's energy is VASP's for the closed shell plus our DFT code's difference, and its atoms' spins are our DFT code's, by Hirshfeld's partition. In DD-RSH-CAM the triplet at 0 is 0.21 eV lower than the closed shell, and takes its place. No state with opposed spins and no net moment was sought.", "At a charge of +2, DD-RSH-CAM leaves a force of 1.4 eV/Å, net of any in the perfect cell, on an atom, so that state might gain up to some tenths of an eV by relaxing.", "The 4f electrons of Pr are held in the core, so any band edge, level or trapping that they would bring is left out. No run was made at a negative charge, since the search stops where PBEsol shows no level of the defect's own for more electrons, so such a state isn't ruled out.", "Each charge's spin was chosen at a k-point that splits degenerate levels, and in PBEsol unless another came close there or a triplet was run as above, so a higher one may be the true one. Only the nearest neighbours are listed, so longer bonds may be left out."]}, "run_times": {"this_property": ["Our DFT code, r²SCAN DFPT permittivity and Born charges with their ground state (14 atoms, 54 k-points, further k-points of its own for the field's response): 11 s on 16 vCPUs (AMD EPYC).", "Our DFT code, RPA@r²SCAN dielectric matrix at one q-point with its ground state (14 atoms, 2 k-points, 795 empty bands, 150 eV screening cutoff): 14 s on 16 vCPUs (Intel Xeon).", "Our DFT code, DD-RSH-CAM single point (14 atoms, 36 k-points): 18 s on 16 vCPUs (AMD EPYC).", "Our DFT code, r²SCAN single point (14 atoms, 54 k-points): 8 s on 4 vCPUs (AMD EPYC).", "Our DFT code, HSE06 single point (14 atoms, 36 k-points): 22 s on 16 vCPUs (AMD EPYC).", "Our DFT code, r²SCAN single point with band energies (14 atoms, 108 k-points, bands at 4 k-points): 9 s on 4 vCPUs (AMD EPYC).", "Our DFT code, r²SCAN DFPT Γ-point phonons, permittivity and Born charges with their ground state (14 atoms, 54 k-points, further k-points of its own for the field's response): 25 s on 16 vCPUs (AMD EPYC).", "pydefect, finite-size charge corrections, 10 runs: 2 to 3 s each on 4 vCPUs (AMD EPYC), summing to 25 s.", "Our DFT code, r²SCAN relaxation of a supercell's atoms, to compare its spins, 2 runs (56 atoms, 1 k-point): 2.0 min (3 steps) and 7.3 min (spin-polarised, 5 steps) on 4 vCPUs (Intel Xeon).", "Our DFT code, DD-RSH-CAM single point of a supercell, to compare its spins, 2 runs (56 atoms, 1 k-point): 2.8 min and 5.8 min (spin-polarised) on 4 vCPUs (Intel Xeon).", "Its runs, timed or not, include those on the perfect crystal, and the semilocal search for the defect's structures."]}}